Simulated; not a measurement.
{"material": "ZrNiBi", "space_group": "F-43m (216)", "method": "Plane-wave PAW DFT in our DFT code, on a perfect, fully ordered crystal, which may really be disordered, or stable only at another pressure or temperature. The main method, r²SCAN, relaxed it at 0 K within its space group, and searched its primitive cell for a lower electronic or magnetic state. Its Fermi surface is in r²SCAN, PBEsol, LAK (the meta-GGA of Lebeda, Aschebrock and Kümmel), HSE06 and r²SCAN with spin–orbit coupling, all from that structure and any moments, with no further search. Spin–orbit coupling is left out unless it's named. The interpolated bands were cut into sheets at a row of energies, for a thermal mean at 295 K, and Chambers's formula was summed over the electrons' semiclassical orbits on them, without magnetic breakdown. Except in any section on phonons, the scattering isn't calculated. Every state is assumed to have either the same mean free path λ or the same relaxation time, whose size then cancels from the weak-field Hall coefficient.", "definitions": "The Hall tensor R is that of E = (R B) × J, and is negative for electrons. Its mean is a third of its trace. The Hall density is 1/|eR|, from that mean, and counts the carriers only for a single round pocket. ρλ is the resistivity times an equal path, and its mean is that of the mean conductivity. The Hall mobility is the size of the mean R over the mean resistivity, so in an anisotropic metal it mixes directions. It's left out where the anisotropy is extreme, or puts it above the mobility for every choice of axes. The ballistic conductance is per area of the named plane. x lies along a, y in the plane of a and b, and z at right angles to both.", "tests": "Our tests, as shares of a Hall tensor's largest component (or of 0.5e-10 m³/C, if that is more), for assumed scattering: in the main method, finer meshes and sheets moved about 4,000 metals' tensors at 0 K by a median 0.3%, about one in 100 by over 10%, and the worst by 56%. Our own sum over the triangles stands in for the orbits where the usual sheets failed, where ρλ differs over tenfold between directions, or where the tensors at 0 and 295 K lie very far apart. In PBEsol, VASP with BoltzTraP2 repeated 131 cells of up to 8 atoms within a median 2.5% for equal paths and 5% for equal times, though a tenth were over about 20% off, and the worst 73%. The finer settings moved the mean transverse magnetoresistance at 100 T nm by a median 0.3% of itself and up to 20%, where it's over 0.001%. HSE06's k-mesh is twice as coarse as the others', and neither it nor the phonons' meshes were tested.", "lab_check": "Our Hall coefficients missed their lab check, which was fixed beforehand for equal paths. In 15 nonmagnetic compounds at room temperature, two of them silicides and none an aluminide, the main method's differed from the measured ones by a median 59%, with one sign wrong, and 5 of 14 elements' signs were wrong too. For equal times the compounds' differed by 57%, with no sign wrong. With the phonons' own scattering they differed by 39%, with no sign wrong, in the 14 that gave a value. Most of the measurements are of films or were read off figures, and three doubtful ones were left out. Other studies of three of our worst misses, which we looked for only afterwards, differ from those used by up to tenfold and lie nearer to ours, so these figures may overstate our errors up to twofold.", "with_the_phonons'_scattering": {"method": "The linearised Boltzmann equation was solved at 295 K, at each functional's own 0 K lattice and without spin–orbit coupling, with harmonic phonons and their couplings from density-functional perturbation theory. It leaves out thermal expansion, anharmonicity, defects and all other scattering. The mean free path is ρλ over the resistivity, averaged over three axes.", "by_method": {"r²SCAN": {"Hall_coefficient_1e-10_m3_C": -2.92, "resistivity_uohm_cm": 52.9, "mean_free_path_nm": 2.43, "Hall_mobility_cm2_V_s": 5.5, "cell_lengths_A": [6.241, 6.241, 6.241]}, "PBEsol": {"Hall_coefficient_1e-10_m3_C": -2.37, "resistivity_uohm_cm": 49.7, "mean_free_path_nm": 2.54, "Hall_mobility_cm2_V_s": 4.8, "cell_lengths_A": [6.195, 6.195, 6.195]}, "RPBE": {"Hall_coefficient_1e-10_m3_C": -1.48, "resistivity_uohm_cm": 63.7, "mean_free_path_nm": 2.19, "Hall_mobility_cm2_V_s": 2.3, "cell_lengths_A": [6.341, 6.341, 6.341]}}, "the_resistivity's_lab_check": "This method missed its lab check. At room temperature the main method differed from the measured phonon-limited resistivities of 10 compounds by a factor of 1.6 on average (7 too low). Studies of one compound can differ by 70%. It differed from 16 less certain values, most of which include defects' resistance, by a factor of 1.9 on average (15 too low)."}, "Hall_coefficient_at_295_K_for_assumed_scattering_1e-10_m3_C": {"r²SCAN": {"equal_mean_free_paths": -2.31, "equal_relaxation_times": -2.9}, "PBEsol": {"equal_mean_free_paths": -1.82, "equal_relaxation_times": -2.3}, "LAK": {"equal_mean_free_paths": -2.45, "equal_relaxation_times": -3.06}, "HSE06": {"equal_mean_free_paths": -2.4, "equal_relaxation_times": -3.06}, "r²SCAN with spin–orbit coupling": {"equal_mean_free_paths": -2.24, "equal_relaxation_times": -2.92}}, "its_mean_for_equal_paths": {"sign": "All 5 methods with a value have it negative, though they share that assumption.", "range_across_methods_1e-10_m3_C": 0.63, "as_percent_of_their_mean_size": 28.0}, "from_that_mean": {"r²SCAN": {"sign": "as of electrons", "Hall_density_1e22_per_cm3": 2.7, "Hall_density_per_atom": 0.547, "Hall_mobility_for_each_nm_of_path_cm2_V_s": 1.79}, "PBEsol": {"sign": "as of electrons", "Hall_density_1e22_per_cm3": 3.43, "Hall_density_per_atom": 0.694, "Hall_mobility_for_each_nm_of_path_cm2_V_s": 1.38}, "LAK": {"sign": "as of electrons", "Hall_density_1e22_per_cm3": 2.55, "Hall_density_per_atom": 0.516, "Hall_mobility_for_each_nm_of_path_cm2_V_s": 1.9}, "HSE06": {"sign": "as of electrons", "Hall_density_1e22_per_cm3": 2.6, "Hall_density_per_atom": 0.528, "Hall_mobility_for_each_nm_of_path_cm2_V_s": 1.87}, "r²SCAN with spin–orbit coupling": {"sign": "as of electrons", "Hall_density_1e22_per_cm3": 2.78, "Hall_density_per_atom": 0.564, "Hall_mobility_for_each_nm_of_path_cm2_V_s": 1.59}}, "by_band_in_r²SCAN_for_equal_paths": {"about": "The bands near the Fermi level, upwards in energy, but for those with next to no part. Two that a screw axis sticks together on a face of the zone count as one.", "bands": [{"percent_of_the_conductivity": 99.5, "part_of_the_mean_Hall_coefficient_1e-10_m3_C": -2.0}, {"percent_of_the_conductivity": 0.5, "part_of_the_mean_Hall_coefficient_1e-10_m3_C": -0.315}]}, "magnetoresistance": {"about": "The rise of the resistivity in a field, in % and to no finer than 0.001, for equal paths. It depends only on the field times the path. A mean is over fields and currents along x, y and z. These values have no lab check.", "transverse_mean": {"r²SCAN": {"100 T nm": 0.65, "1000 T nm": 11.0}, "PBEsol": {"100 T nm": 0.78, "1000 T nm": 15.0}, "LAK": {"100 T nm": 0.47, "1000 T nm": 10.0}, "HSE06": {"100 T nm": 0.39, "1000 T nm": 9.8}, "r²SCAN with spin–orbit coupling": {"100 T nm": 0.43, "1000 T nm": 12.0}}, "longitudinal_mean": {"r²SCAN": {"100 T nm": 0.45, "1000 T nm": 5.5}, "PBEsol": {"100 T nm": 0.47, "1000 T nm": 4.5}, "LAK": {"100 T nm": 0.35, "1000 T nm": 5.9}, "HSE06": {"100 T nm": 0.32, "1000 T nm": 6.1}, "r²SCAN with spin–orbit coupling": {"100 T nm": 0.21, "1000 T nm": 3.2}}}, "Fermi_surface": {"r²SCAN": {"rho_lambda_1e-16_ohm_m2": 12.9, "mean_speed_1e5_m_s": 4.7, "ballistic_conductance_1e15_S_m2": {"(001)": 0.535, "(110)": 0.587, "(111)": 0.615}}, "PBEsol": {"rho_lambda_1e-16_ohm_m2": 13.2, "mean_speed_1e5_m_s": 4.39, "ballistic_conductance_1e15_S_m2": {"(001)": 0.515, "(110)": 0.579, "(111)": 0.609}}, "LAK": {"rho_lambda_1e-16_ohm_m2": 12.9, "mean_speed_1e5_m_s": 4.82, "ballistic_conductance_1e15_S_m2": {"(001)": 0.542, "(110)": 0.585, "(111)": 0.613}}, "HSE06": {"rho_lambda_1e-16_ohm_m2": 12.8, "mean_speed_1e5_m_s": 6.22, "ballistic_conductance_1e15_S_m2": {"(001)": 0.548, "(110)": 0.587, "(111)": 0.615}}, "r²SCAN with spin–orbit coupling": {"rho_lambda_1e-16_ohm_m2": 14.1, "mean_speed_1e5_m_s": 4.69, "ballistic_conductance_1e15_S_m2": {"(001)": 0.487, "(110)": 0.54, "(111)": 0.566}}}, "at_0_K": {"Hall_coefficient_1e-10_m3_C": {"r²SCAN": {"equal_mean_free_paths": -2.27, "equal_relaxation_times": -2.76}}, "largest_change_of_a_component_with_finer_meshes_and_sheets_in_r²SCAN": {"equal_mean_free_paths": {"1e-10_m3_C": 0.0, "percent_of_the_largest_component": 0.0}, "equal_relaxation_times": {"1e-10_m3_C": 0.005, "percent_of_the_largest_component": 0.2}}}, "copper_calculated_likewise": {"Hall_coefficient_at_295_K_1e-10_m3_C": {"with_the_phonons'_scattering": {"r²SCAN": -0.399, "PBEsol": -0.389, "RPBE": -0.477}, "equal_mean_free_paths": {"r²SCAN": -0.357, "PBEsol": -0.358, "LAK": -0.35, "HSE06": -0.375}, "equal_relaxation_times": {"r²SCAN": -0.452, "PBEsol": -0.453, "LAK": -0.444, "HSE06": -0.472}}, "transverse_magnetoresistance_at_100_T_nm_percent": {"r²SCAN": 0.027, "PBEsol": 0.027, "LAK": 0.027, "HSE06": 0.028}}, "structure_in_r²SCAN": {"conventional_cell": {"lengths_A": [6.2412, 6.2412, 6.2412], "angles_deg": [90.0, 90.0, 90.0]}, "primitive_vectors_A": [[0.0, 3.1206, 3.1206], [3.1206, 0.0, 3.1206], [3.1206, 3.1206, 0.0]], "fractional_sites": [["Zr", 0.0, 0.0, 0.0], ["Ni", 0.25, 0.25, 0.25], ["Bi", 0.5, 0.5, 0.5]]}, "run_times": ["r²SCAN relaxation of the crystal, with a search for lower electronic states, in our DFT code (3 atoms): 31 s on 32 vCPUs (Intel Xeon).", "r²SCAN Fermi sheets at 295 K, with their orbits in a magnetic field, in our DFT code (3 atoms): 363 s on 16 vCPUs (Intel Xeon).", "r²SCAN Fermi sheets at 0 K, with their orbits in a magnetic field, in our DFT code, 2 runs (3 atoms): 10 to 30 s each on 16 vCPUs (Intel Xeon).", "PBEsol Fermi sheets at 295 K, with their orbits in a magnetic field, in our DFT code (3 atoms): 133 s on 16 vCPUs (Intel Xeon).", "LAK Fermi sheets at 295 K, with their orbits in a magnetic field, in our DFT code (3 atoms): 288 s on 16 vCPUs (Intel Xeon).", "HSE06 Fermi sheets at 295 K, with their orbits in a magnetic field, in our DFT code (3 atoms): 107 s on 16 vCPUs (Intel Xeon).", "r²SCAN with spin–orbit coupling Fermi sheets at 295 K, with their orbits in a magnetic field, in our DFT code (3 atoms): 86 s on 16 vCPUs (AMD EPYC).", "r²SCAN phonons and their Hall coefficient, in our DFT code (3 atoms): 358 s on 32 vCPUs (Intel Xeon).", "PBEsol relaxation of the crystal, with a search for lower electronic states, in our DFT code (3 atoms): 35 s on 32 vCPUs (AMD EPYC 9755).", "PBEsol phonons and their Hall coefficient, in our DFT code (3 atoms): 154 s on 32 vCPUs (AMD EPYC).", "RPBE relaxation of the crystal, with a search for lower electronic states, in our DFT code (3 atoms): 30 s on 32 vCPUs (Intel Xeon).", "RPBE phonons and their Hall coefficient, in our DFT code (3 atoms): 897 s on 32 vCPUs (AMD EPYC)."]}